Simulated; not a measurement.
{"formula": "Na3NbO4", "space_group": "P2/c", "property": "electric field gradients and quadrupole couplings", "method": {"name": "r²SCAN", "program": "dft", "known_error": "In our tests on 74 crystals, 83 quadrupole couplings of various elements lay typically 10% from the measured ones, and within 25% four times in five, though small ones can be far off."}, "notes": ["The gradients are for atoms at rest. Vzz is the tensor's principal value of largest size. A coupling is the size of eQVzz/h, for the isotope's tabulated quadrupole moment Q (Stone, IAEA, INDC(NDS)-0833, 2021). A site's number counts its element's sites in the structure's order.", "The remaining notes are on the crystal's structure and ground state.", "In a wide-gap oxide of Ti, V, Nb, Ta, Mo or W, the gap in r²SCAN is typically 0 to 15% below the measured edge of absorption, by our tests."], "caution": "Some of these results are doubtful; see the notes after them.", "values": {"sites": {"Na1": {"Vzz_1e21_V_per_m2": -2.03, "asymmetry": 0.17, "Vzz_axis": "towards a neighbouring O", "isotope": "23Na", "quadrupole_coupling_size_MHz": 5.11, "highest_NQR_line_MHz": 2.57}, "Na2": {"Vzz_1e21_V_per_m2": 1.67, "asymmetry": 0.86, "Vzz_axis": "at 82° to its shortest bond (to O)", "isotope": "23Na", "quadrupole_coupling_size_MHz": 4.19, "highest_NQR_line_MHz": 2.34}, "Na3": {"Vzz_1e21_V_per_m2": -0.7, "asymmetry": 0.84, "Vzz_axis": "along b", "isotope": "23Na", "quadrupole_coupling_size_MHz": 1.76, "highest_NQR_line_MHz": 0.979}, "Nb": {"Vzz_1e21_V_per_m2": -2.5, "asymmetry": 0.76, "isotope": "93Nb", "quadrupole_coupling_size_MHz": 19.4, "highest_NQR_line_MHz": 3.07}, "O1": {"Vzz_1e21_V_per_m2": 0.75, "asymmetry": 0.52, "isotope": "17O", "quadrupole_coupling_size_MHz": 0.467, "highest_NQR_line_MHz": 0.134}, "O2": {"Vzz_1e21_V_per_m2": -1.24, "asymmetry": 0.38, "isotope": "17O", "quadrupole_coupling_size_MHz": 0.767, "highest_NQR_line_MHz": 0.224}}}, "structure": {"cell": {"a": 5.739, "b": 6.539, "c": 5.437, "beta": 109.39}, "sites": [["Na", "2e", 0, 0.1179, 0.25], ["Na", "2e", 0, 0.6218, 0.25], ["Na", "2f", 0.5, 0.8769, 0.25], ["Nb", "2f", 0.5, 0.357, 0.25], ["O", "4g", 0.2763, 0.164, 0.0405], ["O", "4g", 0.3008, 0.3989, 0.4891]], "relaxed_in": "r²SCAN", "starting_structure": "a calculated one from the Open Quantum Materials Database"}, "ground_state": {"method": "r²SCAN", "program": "dft", "energy_above_hull_meV_per_atom": 8, "magnetic_order": "none"}, "notes_on_the_results": {"notes": ["Where the asymmetry is near 1, Vzz's sign and axis say little.", "The remaining notes are on the crystal's structure and ground state.", "The crystal lies 8 meV per atom above another structure of this formula, a measured one (COD 1572650) in space group C2/m."]}, "run_times": {"this_property": ["r²SCAN single point with electric field gradients (16 atoms, 192 k-points): 9 s on 16 vCPUs (Intel Xeon)."]}}